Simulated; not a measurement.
{"formula": "Sr2ZnP2", "space_group": "Ibam", "property": "point defect", "of": {"defect": "Li on Sr's site"}, "method": {"name": "r²SCAN+rVV10 supercell at one k-point, searched from several starting structures in PBEsol, corrected for its size, and set against HSE06's band edges", "program": "VASP 6.6.1, with our DFT code for the band edges and the permittivity, and pydefect 0.10.1 for the correction", "known_error": "Twenty-four acceptors' levels were 0.26 eV from measured ones on average, and mostly too deep; formation energies were 0.5 eV off for Schottky and Frenkel pairs, nearly all in halides, and a like calculation of neutral oxygen vacancies was 0.8 eV off."}, "notes": ["Charges from +1 to −1 were calculated, in a supercell of 50 atoms whose images lie 11.6 Å apart. There, at one mean-value k-point, away from Γ, VASP relaxed ten defect structures with PBEsol, and then, with r²SCAN+rVV10, the best at each charge that the defect held. A relaxation stops, often at its first step in the second functional, once it is predicted to gain under 4 meV more in the first or 8 meV in the second, and that gain is counted. One that runs out of steps may have up to 50 meV left. The size correction (after Kumagai and Oba) uses a static permittivity of 14 to 21 by axis.", "Only the nearest neighbours are listed, so longer bonds may be left out."], "caution": "Some of these results are doubtful; see the notes after them.", "values": {"host_band_gap_eV": 1.4, "stable_charges": [0, -1], "transition_levels": [{"charges": "0/-1", "above_valence_band_eV": 0.02, "below_conduction_band_eV": 1.38, "kind": "shallow acceptor"}], "formation_energy_with_fermi_level_at_valence_band_top_eV": {"0": 1.56, "-1": 1.59}, "formation_energy_with_fermi_level_in_mid_gap_eV": 0.89, "growth_for_these_energies": {"favours_the_defect": "most", "chemical_potentials_from_elements_at_0_K_eV": {"Li": -0.98, "Sr": -1.98}, "in_equilibrium_with": ["solid SrZn₂P₂ from the Materials Project", "solid Li₄Sr₃P₄ (structure by analogy)", "solid Sr₂Zn₂P₃ (structure by analogy)"]}}, "structure": {"cell": {"a": 6.443, "b": 12.456, "c": 6.173}, "sites": [["Sr", "8j", 0.1912, 0.3594, 0], ["Zn", "4a", 0, 0, 0.25], ["P", "8j", 0.2089, 0.1109, 0]], "relaxed_in": "r²SCAN+rVV10", "starting_structure": "a calculated one from the Open Quantum Materials Database"}, "ground_state": {"method": "r²SCAN+rVV10", "program": "our DFT code", "energy_above_hull_meV_per_atom": 0, "magnetic_order": "none"}, "notes_on_the_results": {"notes": ["Aligned by the mean electrostatic potential, HSE06's valence-band top lies 0.27 eV below r²SCAN+rVV10's, and its conduction-band bottom 0.14 eV above r²SCAN+rVV10's, whose gap is 0.99 eV with the supercell's settings. Unless it is said below, a deep level stays put while those edges move, so its depth changes by that edge's shift.", "The level (0/−1) is shallow: no deeper state of its hole was found by a search that began in PBEsol, and a hydrogen-like model with a calculated band mass of 0.54 free-electron masses binds it by roughly 0.024 eV.", "At a charge of −1, it has 3 P at 2.68 to 3.21 Å, 2 Zn at 2.94 Å and 4 Sr at 3.56 to 4.28 Å, where Sr had 2 Zn at 3.07 Å, 6 P at 3.10 to 3.36 Å and 6 Sr at 3.95 to 4.22 Å (of which 2 Sr are now 4.48 to 4.65 Å away and 3 P are now 3.33 to 3.88 Å away), and lies 0.5 Å off the site.", "With the Fermi level at the valence-band top, the formation energy is 2.37 eV at a charge of +1. By these runs that charge is never stable, and in a larger cell the defect may not keep it.", "The remaining notes are on the crystal's structure and ground state.", "At its size, the gap in r²SCAN+rVV10 is typically 20 to 40% too narrow, by our tests, and can be under half the real one."]}, "run_times": {"this_property": ["Our DFT code, r²SCAN single point, 2 runs (10 atoms): 10 s (36 k-points) and 14 s (147 k-points) on 4 vCPUs (AMD EPYC).", "Our DFT code, r²SCAN single point with band energies, 2 runs (10 atoms, 36 k-points): 8 s (bands at 8 k-points) and 21 s (bands at 63 k-points) on 4 vCPUs (AMD EPYC).", "Our DFT code, HSE06 single point with band energies (10 atoms, 75 k-points, bands at 1 k-point): 2.1 min on 16 vCPUs (Intel Xeon).", "Our DFT code, r²SCAN single point with band energies (10 atoms, 75 k-points, bands at 4 k-points): 10 s on 4 vCPUs (Intel Xeon).", "Our DFT code, r²SCAN DFPT Γ-point phonons, permittivity and Born charges with their ground state (10 atoms, 96 k-points, further k-points of its own for the field's response): 40 s on 16 vCPUs (Intel Xeon).", "pydefect, finite-size charge corrections, 9 runs: 1 s each on 4 vCPUs (AMD EPYC), summing to 9 s.", "Its runs, timed or not, include those on the perfect crystal, and any on an element, but not those behind its hull of competing phases."]}}